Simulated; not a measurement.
{"formula": "LaNi2Si2", "space_group": "I4/mmm", "property": "optical response and colour of a metal", "method": {"name": "r²SCAN", "program": "dft", "known_error": "In our tests on 21 metals, its reflectance near 633 nm missed the measured one by 4 percentage points in the median, but by 19 to 28 in copper, TiN and AuAl₂, and in an earlier test by 38 in VN."}, "notes": ["The spectrum is that of independent particles, without local fields or spin–orbit coupling. The free electrons' damping isn't calculated, but taken as 0.1 eV. The transitions between bands are smeared by 0.1 eV, and their lifetimes, which would smooth peaks and dips, are left out.", "A reflectance is a flat surface's at normal incidence, and the colour is that of its mirror reflection in daylight. They and ε are means over polarisations. The film is free-standing and has that mean ε, and the sunlight is AM1.5G. The sphere is far smaller than the wavelength, and a value for a range is a mean over photon energy. The dip is the lowest clear local minimum from 390 to 750 nm, and its place is only rough.", "r²SCAN misplaces the f levels of La, so the transitions from or to them are unreliable.", "The lowest plasmon is taken as the first energy at which ε₁ rises through zero with an ε₂ under 2, or under 5 if that zero is sharp. The strongest peak of energy loss can lie far higher. Over 8 eV ε₁ often grazes zero, so the plasmon can be many eV wide, and another zero could have counted. Its energy hasn't been tested against measurement."], "values": {"unscreened_plasma_energy_of_free_electrons_eV": 4.7, "least_unscreened_plasma_energy_over_polarisations_eV": 4.38, "polarisation_of_plasmon_and_onset": "along c", "lowest_plasmon_eV": 15.31, "interband_onset_eV": null, "reflectance_percent": {"450 nm": 40, "550 nm": 40, "633 nm": 40, "650 nm": 39}, "permittivity_at_633_nm": {"ε1": 3.6, "ε2": 12}, "dip_in_reflectance": {"wavelength_nm": 670, "reflectance_percent": 38}, "interband_ε2": {"0.5 eV": 53, "0.75 eV": 28, "1 eV": 16, "1.25 eV": 13, "1.5 eV": 8.8, "2 eV": 12, "3 eV": 12, "5 eV": 10}, "colour_CIELAB": {"L*": 70, "a*": 1, "b*": 0, "C*": 2}, "sunlight_absorbed_by_an_opaque_piece_percent": 46, "daylight_through_a_10_nm_film_percent": 37, "width_of_hyperbolic_range_eV": 0.0, "absorption_of_a_small_sphere_in_water_um2_per_um3": {"400 to 700 nm": 18, "700 to 1350 nm": 11}, "mean_interband_ε2_from_800_to_2500_nm": 21}, "structure": {"cell": {"a": 4.102, "c": 9.677}, "sites": [["La", "2a", 0, 0, 0], ["Ni", "4d", 0, 0.5, 0.25], ["Si", "4e", 0, 0, 0.3645]], "relaxed_in": "r²SCAN", "starting_structure": "a calculated one from the Materials Project"}, "ground_state": {"method": "r²SCAN", "program": "dft", "energy_above_hull_meV_per_atom": 0, "magnetic_order": "none"}, "notes_on_the_results": {"notes": ["The free electrons' plasma energy is 4.70 eV (4.4 across c and 5.3 along c). The plasmon is given for light polarised along c, where the crystal conducts best. That polarisation's ε₁ first rises through zero at 1.84 eV, but with an ε₂ of 5.1 that is too damped to count as a plasmon. The lowest zero that is sharp, or has little loss, is the plasmon at 15.31 eV.", "Up to 8 eV, the mean ε₂ of the transitions between bands has local peaks of 12 at 2.9 eV and 11 at 4.7 eV. For light polarised along c, the ε₂ of the transitions between bands is already over 1 at 0.3 eV, the lowest energy that is looked at, so no onset is given. A clear window, in which it stays under 1 just above the plasmon, is looked for only where the plasmon lies under 5 eV.", "At 633 nm, by axis, ε is 4.3 + 15i across c and 2.0 + 6.3i along c. Depending on the polarisation, it reflects 45% across c and 30% along c, a contrast of 15 points.", "Between 0.5 and 5 eV, a small sphere of it in water absorbs with its most prominent peak at 1.72 eV, where its cross-section for each volume is 22 μm² per μm³ and ε is −3.4 + 4.5i for the polarisation that absorbs most. By 5 eV that cross-section has risen further, to 40. The sphere's plasmon needs ε₁ near −3.5 and a small ε₂.", "From 5.23 eV to 5.96 eV, ε₁ is negative for one polarisation and positive for another, and that is the widest of several such stretches. But to count as hyperbolic it has to be larger in size than ε₂ in both, and no such range is 0.05 eV wide. Within that stretch it comes nearest at 5.80 eV, where ε is 1.2 + 9.4i across c and −1.4 + 8.5i along c."]}, "run_times": {"this_property": ["r²SCAN single point with independent-particle optics (5 atoms, 864 k-points, 47 empty bands): 6.6 min on 4 vCPUs (Intel Xeon)."]}}